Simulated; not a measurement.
{"material": "amorphous Sc₀.₇Zr₀.₃O₁.₆₅ on GaN", "family": "amorphous insulators on GaN and silicon carbide", "design": {"channel": "GaN", "host": "Sc", "guest": "Zr", "share": 0.3, "nitrogen": 0}, "what": "band alignment of amorphous Sc₀.₇Zr₀.₃O₁.₆₅ on GaN(0001)", "method": "The line-up is the mean of 10 stacks in r²SCAN, and the insulator's edges are the median of 6 vibrating cells in dielectric-dependent PBE0. All were quenched with the learned potential PET-MAD. The channel's edges are HSE06's, with spin–orbit coupling. The code is our DFT code, but for the channel's lattice and spin–orbit shift and the permittivity, which are VASP's. The interfaces are abrupt, with no interlayer. A stack has a gap if r²SCAN gives it over 0.3 eV at its one k-point. The others are averaged in, and the barriers are unsound if they are the majority. The optical permittivity is from r²SCAN in VASP.", "check_against_measurements": {"summary": "Barriers for holes were compared with 18 photoemission values from three groups, mostly of simple oxides on GaN. A change of insulator within one group's values was 0.63 eV off, against 1.03 eV for predicting no change, but among the metal oxides alone it was hardly better than predicting no change. Barriers for electrons failed the same check (1.6 eV off, no better than no change), and oxynitrides, the interface's own dipole and the other properties are unchecked.", "properties": {"barrier for holes": {"bar": "missed, with an error in a change of 0.63 eV, where 0.5 was allowed and predicting no change gives 1.03", "least_change_taken_as_resolved": "0.65 eV"}}, "failed": {"barrier for electrons": "an error in a change of 1.63 eV, against a bar of 0.50 and 1.60 for predicting no change"}}, "known_limit": "Against 12 measured cases on GaN and SiC, ten of this method's conduction edges were within about 0.8 eV, as often high as low. MgO's was about 3 eV too low, and that of an oxide of Al and Ti 1.5 eV too high. So a change in the barrier for electrons between insulators was no better than predicting none.", "caveats": ["By our own rule, a cell is partly crystallised if its cations' strongest Bragg peak is over half a perfect crystal's. Glassy ones have 0.15 to 0.4 of it, and some lie between.", "The hybrid's gaps of these glasses can miss those of real films by about 2 eV either way. Silica's is 9.9 eV against a measured 8.9 (Afanas'ev and Stesmans, 2000), and MgO's barriers on GaN are 2.3 eV for holes and 0.1 for electrons, against a measured 1.2 and 2.8 (Supardan and colleagues, 2019)."], "percent_of_stacks_with_a_gap": 100.0, "channel_gap_ev": 3.154, "values": {"electron_barrier_ev": 1.584, "hole_barrier_ev": 1.087, "insulator_gap_ev": 5.825, "density_g_cm3": 4.135, "optical_permittivity": 4.194}, "standard_errors_of_sampling": {"electron_barrier_ev": 0.14, "hole_barrier_ev": 0.115, "insulator_gap_ev": 0.126, "density_g_cm3": 0.042, "optical_permittivity": 0.031}, "partly_crystallised_but_counted_with_the_rest": {"stacks": "0 of 10", "cells_of_the_glass": "0 of 6"}, "definitions": "The barrier for holes is the channel's valence edge less the insulator's, and that for electrons is the insulator's conduction edge less the channel's. By our own rule, the glass's valence edge passes over one filled level for every 20 anions, which in oxides usually puts it 0.2 to 0.7 eV under the highest, and with nitrogen can put it further. Its conduction edge passes over up to as many empty levels that are spread over fewer than ten atoms.", "run_times": ["r²SCAN and HSE06 on the channel's crystal in our DFT code (4 atoms): 11 s on 16 vCPUs (Intel Xeon).", "melt, quench and vibrations of the glass with PET-MAD, 6 runs (106 atoms): 1,448 to 1,593 s each on 4 vCPUs (AMD EPYC, Intel Xeon).", "r²SCAN relaxation of the glass in our DFT code, 6 runs (106 atoms): 140 to 406 s each on 16 vCPUs (AMD EPYC, Intel Xeon).", "levels of the glass in our DFT code, once with HSE06 and twice with dielectric-dependent PBE0, 6 runs (106 atoms): 230 to 471 s each on 16 vCPUs (AMD EPYC, Intel Xeon).", "melt and quench of the insulator on the channel with PET-MAD, 10 runs (283 atoms): 619 to 1,428 s each on 16 vCPUs (AMD EPYC, Intel Xeon).", "r²SCAN relaxation of the stack in our DFT code, 10 runs (373 atoms): 286 to 823 s each on 16 vCPUs (AMD EPYC, Intel Xeon)."]}